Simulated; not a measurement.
{"formula": "Ta2MnRu3", "space_group": "P4/mmm", "property": "electric field gradients and quadrupole couplings", "method": {"name": "r²SCAN", "program": "dft", "known_error": "In our tests on 74 crystals, none a known magnet or with a U, 83 quadrupole couplings lay typically 10% from the measured ones, but small ones can be far off, and in four salts with nearly degenerate d orbitals Fe's Mössbauer splittings were mostly 1.6 to 3 times too large."}, "notes": ["The gradients are for atoms at rest. Vzz is the tensor's principal value of largest size. A coupling is the size of eQVzz/h, for the isotope's tabulated quadrupole moment Q (Stone, IAEA, INDC(NDS)-0833, 2021). A site's number counts its element's sites in the structure's order.", "Spin–orbit coupling is left out, which can move the gradients at and beside Ta. In our tests it moved some heavy elements' by next to nothing, and Bi's in Bi₂Se₃ by over half.", "The gradients are those of the magnetic state, whose order, uneven filling of the orbitals or slight distortion can give a site a gradient or an asymmetry that the structure's symmetry forbids. Where it makes a site's atoms differ, the largest is given. An NQR line leaves out the hyperfine field of that order, which would split it.", "The remaining notes are on the crystal's structure and ground state.", "r²SCAN can give a metal moments that are too large, or that the real one lacks, and can choose the wrong order."], "caution": "Some of these results are doubtful; see the notes after them.", "values": {"sites": {"Ta": {"Vzz_1e21_V_per_m2": 6.46, "asymmetry": 0.0, "isotope": "181Ta", "quadrupole_coupling_size_MHz": 495, "highest_NQR_line_MHz": 106}, "Mn": {"Vzz_1e21_V_per_m2": -0.02}, "Ru1": {"Vzz_1e21_V_per_m2": -4.42, "asymmetry": 0.0, "isotope": "101Ru", "quadrupole_coupling_size_MHz": 49.2, "highest_NQR_line_MHz": 14.8}, "Ru2": {"Vzz_1e21_V_per_m2": -2.79, "asymmetry": 0.0, "isotope": "101Ru", "quadrupole_coupling_size_MHz": 31.1, "highest_NQR_line_MHz": 9.33}}}, "structure": {"cell": {"a": 3.154, "c": 9.21}, "sites": [["Ta", "2g", 0, 0, 0.3221], ["Mn", "1a", 0, 0, 0], ["Ru", "1d", 0.5, 0.5, 0.5], ["Ru", "2h", 0.5, 0.5, 0.1695]], "relaxed_in": "r²SCAN", "starting_structure": "a calculated one from the Alexandria database"}, "ground_state": {"method": "r²SCAN", "program": "dft", "energy_above_hull_meV_per_atom": 0, "magnetic_order": "antiferromagnetic", "kind_of_order_is_decided_in_this_method": false}, "notes_on_the_results": {"notes": ["At Mn, a coarser mesh of k-points changes the gradient by 102%.", "By Löwdin's projections, Mn's d orbitals hold 5.49 electrons, and dxy + dx²−y² − (dxz + dyz)/2 − dz² is +0.01, with z along the axis of Vzz. These counts move charge from anions to cations, so they compare only between sites with like neighbours, and to about 0.03 electron. A positive imbalance makes Vzz more positive, but uneven p orbitals, which aren't counted, often outweigh it.", "At Ta, Ru1 and Ru2, a coarser mesh of k-points may change the gradient by up to a quarter, or by 0.04 × 10²¹ V/m² where it is small.", "At Mn the asymmetry comes out as 0.00, with Vzz along c (towards a neighbouring Ta), and 55Mn's coupling and highest NQR line as 0.173 and 0.052 MHz. Only Vzz is given as a value, and it shows only that the gradient is near zero, since in a metal so small a one may be mostly the k-mesh's noise.", "The remaining notes are on the crystal's structure and ground state.", "The magnetic order is undecided, since the lowest states are too close to rank with confidence."]}, "run_times": {"this_property": ["r²SCAN single point with electric field gradients, 2 runs (12 atoms, spin-polarised): 25 s (484 k-points) and 43 s (1,024 k-points) on 16 vCPUs (AMD EPYC).", "r²SCAN single point (12 atoms, 484 k-points, spin-polarised): 28 s on 16 vCPUs (AMD EPYC).", "Together these used 26 vCPU-minutes."]}}